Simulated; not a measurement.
{"formula": "CaCu5", "space_group": "R32", "property": "Bader charges", "method": {"name": "r²SCAN, with Bader's analysis of the density", "program": "our DFT code", "known_error": "In our tests on over 100 crystals, our DFT code's and VASP's mean charges of an element differed by 0.01 e in the median, and by about 0.3 e at most, in perchlorates, where our DFT code's match a calculation with all the electrons."}, "notes": ["Sites are numbered by element in the order of the structure's list, and are given only where an element's atoms differ by 0.05 e or more.", "A Bader charge is not an oxidation state: in a salt it's usually smaller, and in an alloy it also counts how the atoms share the space.", "Our own script averages the atoms' charges, and gives any maximum of the density on a bond between two like atoms of a non-metal or metalloid to those atoms.", "Electrons between the atoms, as in an electride, count as an atom's unless the density has a maximum there."], "caution": "The crystal's structure or ground state is in some doubt; see the notes after the results.", "structure": {"cell": {"a": 4.762, "c": 12.947}, "sites": [["Ca", "3a", 0, 0, 0], ["Cu", "6c", 0, 0, 0.3179], ["Cu", "9e", 0.2954, 0, 0.5]], "relaxed_in": "r²SCAN", "starting_structure": "a guess, made by putting other elements into a known structure and scaling its cell"}, "values": {"mean_charges_e": {"Ca": 1.24, "Cu": -0.25}, "charges_of_unlike_sites_e": {"Cu1": -0.31, "Cu2": -0.21}, "mean_basin_volumes_Å3": {"Ca": 11.4, "Cu": 14.7}}, "ground_state": {"method": "r²SCAN", "program": "our DFT code", "energy_above_hull_meV_per_atom": 265, "magnetic_order": "none"}, "notes_on_the_results": {"notes": ["The remaining notes are on the crystal's structure and ground state.", "The crystal lies 265 meV per atom above another structure of this formula, one from the Materials Project in space group P6/mmm."]}, "run_times": {"this_property": ["Our DFT code, r²SCAN single point with Bader charges (6 atoms, 11×11×11 k-mesh): 47 s on 4 vCPUs (Intel Xeon)."]}}